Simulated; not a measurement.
{"title": "CH₃* → CH₂* + H*, at two bonded surface atoms (Al–CH₃ and As–H) on AlAs(110)", "sort": "decomposition of an adsorbed fragment", "process": "epitaxy on AlAs from the vapour, or its doping, pretreatment or contamination", "equation": "CH₃* → CH₂* + H*", "surface": "AlAs(110): unreconstructed, and the face of cleavage rather than the usual one of growth. It is clean but for the reacting site. The site is two bonded surface atoms (Al and As), of which the first bears CH₃ and the second H. In the equation, * marks a group on the surface.", "series": [{"series": "decomposition of an adsorbed fragment, as the reaction changes (crystal: AlAs; face: (110); cover of the other sites: none; site: two bonded surface atoms; other atom's group: H)", "what_changes": "the reaction", "here": "CH₃* → CH₂* + H*, at two bonded surface atoms (Al–CH₃ and As–H)"}, {"series": "decomposition of an adsorbed fragment, as the crystal changes (reaction: CH₃* → CH₂* + H*; face: (110); cover of the other sites: none; site: two bonded surface atoms; other atom's group: H)", "what_changes": "the crystal", "here": "AlAs, at two bonded surface atoms (Al–CH₃ and As–H)"}], "method": {"slab": "The slab has 5 atomic layers, and was built at the bulk's r²SCAN+rVV10 lattice constants. Its lowest layer is held, as is the underside's ending of H. The top's reconstruction and cover were chosen, and weren't tested against others. For this record DFT relaxed all but the 24 held atoms of the slab's 77 (Al₃₀As₃₀CH₁₆), in a periodic cell of 12.02 by 11.33 Å at 90° (1.36 nm²) that is 25 Å high. Any DFT that went into making the slab beforehand, as for its lattice constants, was done in our DFT code, another plane-wave PAW code.", "dft": "Plane-wave PAW DFT in VASP 6.6.1, with a cutoff of 500 eV, a 2×2 mesh of k-points shifted from Γ by 0.5 and 0.5 of a step, Gaussian smearing of 0.02 eV and a dipole correction. The PAW datasets are VASP's Al, As_d, C_GW_new and H_GW, whose projectors are applied in real space on slabs. Structures were converged on r²SCAN+rVV10's own forces, to 0.03 eV/Å unless a doubt says otherwise, by our optimiser, in which a learned potential only chooses the next point. Each energy is then a single point from a fresh start, with its total moment held at a whole number. Where a closed shell on a slab had orbitals that polarise easily, or a narrow gap, a start with opposed moments was tried too, and a triplet if that won, if the gap was narrow or, in r²SCAN+rVV10, if one atom had filled and empty levels close together. A molecule with a small gap was tried at other total moments. Other methods began from r²SCAN+rVV10's moments, and on a slab kept an open shell's total. The lowest state is given, and that search can miss a lower one. The values in HSE06-D3(BJ), rev-vdW-DF2 and RPBE are such single points on r²SCAN+rVV10's structures, and not those methods' own minima or saddles. RPBE has no dispersion term, so can put a state that dispersion binds, as it does a large adsorbed molecule, far too high. Short launches in RPBE start each run, seed its spins, and print the charges of r²SCAN+rVV10's orbitals, which they then hold still. Their energies and forces, of which VASP can warn, aren't used.", "search": "Paths were searched with the potential PET-MAD (PET-MAD-S 1.6, learned from r²SCAN without spin), with D3(BJ) added. From 17 choices of reacting atoms it relaxed 96 poses with the bonds half made, tried to climb from 16 of them to saddles, and drove the bonds from 10 other starts, and found 16 paths, repeats included. The choices were of these sorts: the group's H moves to a surface As atom that is bonded to its site, and its C atom bonds to a surface As atom that is bonded to its site; the group's H moves to a surface As atom that is bonded to its site, and its C atom bonds to a surface Al atom that is two bonds from its site; the group's H moves to a surface As atom that is bonded to its site, and its C atom bonds to a surface As atom that is three or more bonds from its site; the group's H moves to a surface Al atom that is two bonds from its site, and its C atom bonds to a surface As atom that is bonded to its site; the group's H moves to a surface Al atom that is two bonds from its site, and its C atom bonds to a surface Al atom that is two bonds from its site; the group's H moves to a surface Al atom that is two bonds from its site, and its C atom bonds to a surface As atom that is three or more bonds from its site; the group's H moves to a surface As atom that is three or more bonds from its site, and its C atom bonds to a surface As atom that is bonded to its site; the group's H moves to a surface As atom that is three or more bonds from its site, and its C atom bonds to a surface Al atom that is two bonds from its site. 3 of the lowest paths were then tried in DFT. The record gives one that runs downhill from the gas if there is one, and otherwise the lowest, preferring those without side reactions. Each saddle has a negative curvature in DFT, and was followed down on both sides. A lower path, or another reaction altogether, may exist.", "zero_point_terms": "They are harmonic, from the vibrations of 13 atoms at and around the reacting bonds, with all the others held. Each is for r²SCAN+rVV10's own states, and needn't suit a method whose value is between others. DFT's are from central differences of 0.03 Å, which soften the turning of an X–H, so that a free H₂'s or HF's reads up to about 200i cm⁻¹. "}, "known_errors": ["This sort of step missed our check against measurements. Against a barrier that we estimated from the measured lifetime of SiH₃ on Si(001) and an assumed prefactor, with zero-point terms added and the lowest of our mechanisms, r²SCAN+rVV10 was 0.34 eV too low (36% of its size). On the same structures the error was 0.34 eV (37%) in HSE06-D3(BJ), 0.53 eV (56%) in rev-vdW-DF2, 0.40 eV (43%) in RPBE. These checks, and any counts of repeated searches, are from calculations in our DFT code, another code. On our DFT code's structures for 81 cases, VASP's barriers and energies differed from that code's by a mean 0.016 eV in r²SCAN+rVV10 (1.4% of their mean size), by 0.009 eV or less in HSE06-D3(BJ) and RPBE (under 1%), and by 0.031 eV in rev-vdW-DF2 (3%). In the 38 quickest of 64 cases that were repeated whole, r²SCAN+rVV10's values differed by a median 0.013 eV (1%). But three of those searches ended with another path or site, and had values up to fourfold, or 1.5 eV, apart.", "In 94 random steps of this kind, a second search with two to four times the tries found a path more than 0.1 eV lower, or one with no barrier, in 6, where barriers averaged 1.0 eV. Six slower ones hadn't ended, and neither search can find a mechanism that wasn't among its routes.", "In our DFT code, a finer k-mesh moved barriers and reaction energies by under 0.01 eV on average (under 1%), and by 0.17 eV at most.", "Energies are electronic ones, extrapolated to no smearing, with no zero-point, thermal or entropy terms and no spin–orbit coupling. They hold for this slab and coverage, and the slab's size wasn't varied for this case."], "reacting_bonds": {"site_and_mechanism": "the group's H moves to a surface Al atom that is two bonds from its site, and its C atom bonds to a surface As atom that is bonded to its site", "bonds_to_form": ["H75–Al7", "C74–As4"], "bonds_to_break": ["C74–H75"], "bonds_free_to_break_or_stay": ["Al8–As4"]}, "outcome": "One saddle was found on the path.", "values": [{"quantity": "barrier", "definition": "The energy of the saddle less that of the surface before the step.", "eV": {"r²SCAN+rVV10": 3.04, "HSE06-D3(BJ)": 3.19, "rev-vdW-DF2": 2.85, "RPBE": 3.0}, "agreement": "The slab's 3 methods with dispersion span 0.34 eV, or 11% of r²SCAN+rVV10's value.", "zero_point_term_to_add_eV": {"r²SCAN+rVV10": -0.16}}, {"quantity": "reverse barrier", "definition": "The energy of the saddle less that of the path's end.", "eV": {"r²SCAN+rVV10": 1.78, "HSE06-D3(BJ)": 1.91, "rev-vdW-DF2": 1.63, "RPBE": 1.66}, "agreement": "The slab's 3 methods with dispersion span 0.28 eV, or 16% of r²SCAN+rVV10's value.", "zero_point_term_to_add_eV": {"r²SCAN+rVV10": -0.1}}, {"quantity": "reaction energy", "definition": "The energy of the path's end less that of the surface before the step. It's negative where the step releases energy. The product is the minimum in which this path ends, and may not be the lowest.", "eV": {"r²SCAN+rVV10": 1.26, "HSE06-D3(BJ)": 1.28, "rev-vdW-DF2": 1.22, "RPBE": 1.34}, "agreement": "The slab's 3 methods with dispersion agree on the sign, and span 0.06 eV, or 5% of r²SCAN+rVV10's value. RPBE, without dispersion, has the same sign as r²SCAN+rVV10.", "zero_point_term_to_add_eV": {"r²SCAN+rVV10": -0.06}}], "rate_constants": {"about": "log₁₀ of rates in s⁻¹ over one saddle at one site, by harmonic transition-state theory. Each takes its method's energies, and r²SCAN+rVV10's quantum vibrations of the atoms that the zero-point terms cover, with those under 50 cm⁻¹ raised to that. The spread is that of the methods with dispersion. It isn't the whole error, since tunnelling, other paths, anharmonic motion and the other atoms' entropy are left out. None is given where a barrier is too low for the theory, or from a molecule that the method binds by under 3kT. They haven't been checked against measurements, and aren't rates of growth or etching.", "tables": [{"of": "From the surface before the step over the saddle.", "rates": [{"celsius": 400, "log10_per_second": {"r²SCAN+rVV10": -9.3, "HSE06-D3(BJ)": -10.4, "rev-vdW-DF2": -7.9, "RPBE": -9.0}, "spread_in_decades": 2.5}, {"celsius": 550, "log10_per_second": {"r²SCAN+rVV10": -5.3, "HSE06-D3(BJ)": -6.2, "rev-vdW-DF2": -4.2, "RPBE": -5.0}, "spread_in_decades": 2.0}, {"celsius": 700, "log10_per_second": {"r²SCAN+rVV10": -2.6, "HSE06-D3(BJ)": -3.3, "rev-vdW-DF2": -1.6, "RPBE": -2.3}, "spread_in_decades": 1.7}]}, {"of": "Backwards from the path's end over the saddle.", "rates": [{"celsius": 400, "log10_per_second": {"r²SCAN+rVV10": 0.5, "HSE06-D3(BJ)": -0.5, "rev-vdW-DF2": 1.7, "RPBE": 1.5}, "spread_in_decades": 2.2}, {"celsius": 550, "log10_per_second": {"r²SCAN+rVV10": 2.9, "HSE06-D3(BJ)": 2.1, "rev-vdW-DF2": 3.8, "RPBE": 3.7}, "spread_in_decades": 1.7}, {"celsius": 700, "log10_per_second": {"r²SCAN+rVV10": 4.5, "HSE06-D3(BJ)": 3.9, "rev-vdW-DF2": 5.3, "RPBE": 5.2}, "spread_in_decades": 1.4}]}]}, "notes": ["A separate search over sites and conformers found no product of this equation alone that lies more than 0.05 eV below this path's.", "HSE06-D3(BJ)'s exact exchange is on VASP's coarser grid (PRECFOCK = Fast). "], "states": {"about": "All of these are r²SCAN+rVV10's, unless a key names another method. An atom's number is its place in the cell, and a bonded neighbour is any atom within about 1.3 times the sum of the covalent radii, which at a saddle can be a mere contact. Energies count from the surface before the step, with any arriving gas far away. An imaginary wavenumber is from DFT's curvature along a direction that the optimiser's model gave, so its size is roughly a lower limit. Stiff vibrations are the harmonic ones above 1300 cm⁻¹, of the atoms around the reacting bonds alone. A slab's gap and edges are those of the whole thin slab at its k-points, surface states and underside included, so they aren't the material's own. Those points omit Γ, so they can overstate even the slab's gap, and serve only to compare states. The dipole is the whole cell's, and is positive where its positive end is on top. Bader's charges are from VASP's smooth valence density, in basins that critic2 found, and in tests lay up to 0.23 e from those of our DFT code (about 6% of Si's, and 10% of H's). ", "in_order": [{"state": "the surface before the step", "is": "a minimum", "energy_eV": 0.0, "lengths_Å": {"H75–Al7": 4.47, "C74–As4": 3.62, "C74–H75": 1.09, "Al8–As4": 2.56}, "stiff_vibrations_per_cm": [1428, 1429, 2190, 2998, 3082, 3092], "bonded_neighbours_Å": {"As4": "H73 1.51, Al7 2.43, Al16 2.47, Al8 2.56", "Al7": "As6 2.37, As19 2.39, As4 2.43", "Al8": "C74 1.95, As5 2.45, As20 2.49, As4 2.56", "C74": "H75 1.09, H77 1.10, H76 1.10, Al8 1.95", "H75": "C74 1.09"}, "bader_charges_e": {"As4": -1.16, "Al7": 1.89, "Al8": 2.09, "C74": -0.69, "H75": 0.0}, "gap_eV": {"r²SCAN+rVV10": 1.89, "HSE06-D3(BJ)": 2.26}, "band_edges_from_the_vacuum_eV": {"r²SCAN+rVV10": {"highest_filled": -5.7, "lowest_empty": -3.81}, "HSE06-D3(BJ)": {"highest_filled": -5.9, "lowest_empty": -3.65}}, "dipole_e_Å": 0.1}, {"state": "the path's start", "is": "a minimum", "energy_eV": 0.0, "lengths_Å": {"H75–Al7": 4.4, "C74–As4": 3.6, "C74–H75": 1.09, "Al8–As4": 2.56}}, {"state": "the saddle", "is": "a saddle", "energy_eV": 3.04, "lengths_Å": {"H75–Al7": 1.67, "C74–As4": 2.94, "C74–H75": 2.11, "Al8–As4": 2.5}, "angles_deg": {"C74–H75–Al7": 122, "H75–C74–As4": 69, "Al8–As4–C74": 42}, "imaginary_wavenumber_per_cm": 731, "stiff_vibrations_per_cm": [1373, 1560, 2186, 3057, 3153], "bonded_neighbours_Å": {"As4": "H73 1.51, Al16 2.40, Al7 2.48, Al8 2.50", "Al7": "H75 1.67, As19 2.46, As6 2.47, As4 2.48", "Al8": "C74 1.99, As20 2.44, As5 2.48, As4 2.50", "C74": "H77 1.09, H76 1.09, Al8 1.99", "H75": "Al7 1.67"}, "bader_charges_e": {"As4": -1.04, "Al7": 2.02, "Al8": 2.05, "C74": -0.68, "H75": -0.58}, "gap_eV": {"r²SCAN+rVV10": 0.74, "HSE06-D3(BJ)": 1.19}, "dipole_e_Å": 0.29}, {"state": "the path's end", "is": "a minimum", "energy_eV": 1.26, "lengths_Å": {"H75–Al7": 1.59, "C74–As4": 1.99, "C74–H75": 3.32, "Al8–As4": 3.07}, "stiff_vibrations_per_cm": [1376, 1889, 2184, 3049, 3128], "bonded_neighbours_Å": {"As4": "H73 1.51, C74 1.99, Al7 2.50, Al16 2.52, Al8 3.07", "Al7": "H75 1.59, As6 2.41, As19 2.48, As4 2.50", "Al8": "C74 1.93, As5 2.36, As20 2.41, As4 3.07", "C74": "H76 1.09, H77 1.09, Al8 1.93, As4 1.99", "H75": "Al7 1.59"}, "bader_charges_e": {"As4": -0.34, "Al7": 2.06, "Al8": 2.02, "C74": -0.95, "H75": -0.69}, "gap_eV": {"r²SCAN+rVV10": 2.03, "HSE06-D3(BJ)": 2.38}, "dipole_e_Å": 0.12}]}, "structures": {"about": "Positions in Å of the reacting groups and the atoms that hold them, with the vacuum along +z. The slab is periodic in its plane, so two bonded atoms may be printed a cell apart. The minima and saddles are r²SCAN+rVV10's.", "the path's start": "As4 2.05 4.27 15.15; As5 6.02 3.99 15.53; As6 -2.03 3.98 15.53; Al7 -0.15 5.25 14.82; Al8 4.19 5.63 15.45; Al16 2.02 2.72 13.23; As19 0.00 7.06 13.26; As20 4.02 6.97 13.36; H73 1.83 3.32 16.30; C74 3.94 6.60 17.13; H75 3.04 7.22 17.11; H76 3.85 5.89 17.96; H77 4.79 7.26 17.36", "the saddle": "As4 1.95 4.06 14.96; As5 5.94 4.06 15.58; As6 -2.00 4.08 15.59; Al7 -0.03 5.52 15.26; Al8 3.97 5.52 15.21; Al16 2.02 2.56 13.08; As19 0.01 7.01 13.31; As20 3.98 7.02 13.29; H73 2.01 3.24 16.22; C74 2.87 6.25 16.70; H75 0.77 6.29 16.51; H76 2.69 5.72 17.63; H77 2.51 7.28 16.76", "the path's end": "As4 1.61 4.15 15.35; As5 6.04 3.92 15.49; As6 -2.13 3.93 15.52; Al7 -0.41 5.62 15.37; Al8 4.35 5.52 15.09; Al16 2.03 2.77 13.28; As19 -0.03 6.97 13.33; As20 4.01 7.03 13.25; H73 1.42 3.03 16.35; C74 2.87 5.34 16.32; H75 -0.21 6.52 16.66; H76 3.14 4.81 17.24; H77 2.28 6.23 16.56"}, "run_times": ["relaxations with the learned potential PET-MAD and D3(BJ) (77 atoms): 36 s on 8 vCPUs (AMD EPYC).", "search for the step's paths with the learned potential PET-MAD and D3(BJ) (77 atoms): 1,969 s on 16 vCPUs (AMD EPYC).", "r²SCAN+rVV10 relaxation in VASP, with the learned potential PET-MAD choosing the steps, 2 runs (77 atoms): 598 to 1,108 s each on 32 vCPUs (AMD EPYC).", "r²SCAN+rVV10 single point in VASP, after a rough start in RPBE, 5 runs (77 atoms): 989 to 1,762 s each on 32 vCPUs (AMD EPYC, Intel Xeon).", "r²SCAN+rVV10 search for saddles and their ends in VASP, with the learned potential PET-MAD choosing the steps (77 atoms): 15,191 s on 32 vCPUs (AMD EPYC).", "rev-vdW-DF2 single point in VASP, after a rough start in RPBE, 3 runs (77 atoms): 469 to 793 s each on 32 vCPUs (AMD EPYC).", "RPBE single point in VASP, after a rough start in RPBE, 3 runs (77 atoms): 375 to 555 s each on 32 vCPUs (AMD EPYC, Intel Xeon).", "HSE06-D3(BJ) single point in VASP, after a rough start in RPBE, 3 runs (77 atoms): 1,752 to 13,743 s each on 32 vCPUs (AMD EPYC, Intel Xeon).", "r²SCAN+rVV10 force constants by finite differences in VASP, 3 runs (77 atoms): 8,611 to 13,727 s each on 32 vCPUs (AMD EPYC, Intel Xeon).", "search for the lowest product with the learned potential PET-MAD and D3(BJ) (77 atoms): 251 s on 16 vCPUs (AMD EPYC)."]}